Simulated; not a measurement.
{"formula": "AcScMoO6", "space_group": "P312", "property": "orbital make-up of the electronic states", "method": {"name": "r²SCAN, with Löwdin's projections of the states", "program": "our DFT code", "known_error": "In our tests on 61 crystals, our DFT code and VASP agreed within 0.05 eV on a centre and 1 point on a share nine times in ten, but another choice of orbitals often changes a share by 10 to 60% of itself, and typically moves a centre by 0.1 eV, or by 0.3 for an early metal's d and 0.7 for a metal's p."}, "notes": ["Our DFT code projects the states on free atoms' orbitals, made orthogonal by Löwdin's method, and our own script averages over energy, so counts and shares are approximate.", "A shell's centre is the mean energy of the middle 80% of its filled states, over all its element's atoms, and its marks are the means around their 10% and 90% points. Its count includes its share of the bonds, so a formally empty shell has one too.", "What a shell has below the lowest energy that is counted, as in the 2s bands of N, O and F, is left out, so its count can be short.", "Energies are from the valence-band top, and states are counted down to −12 eV. A shell may have gaps between its marks, so its centre is a mean and needn't be a level. Weight in a distant band can pull a mark far out, and the centre too.", "The shares of the highest filled and the lowest empty state are means over any states that are degenerate with them. Those within 0.3 eV can differ, since a flatter band nearby can outweigh that state.", "The rest of the states lies in shells that aren't named, such as most elements' outer s, or in no orbital, as between the atoms. Most metals' empty p shells aren't projected on, so their neighbours' counts and shares take in part of that weight.", "The d shells of Sc and Ac are wide enough to take in part of the neighbours' states, so their weight in the filled states can be too high.", "The f shell of Ac is empty in the free atom, so its count is mixed in from other states, and its weight in the filled states depends much on the projection.", "The values leave out spin–orbit coupling.", "The remaining notes are on the crystal's structure and ground state.", "The gap in r²SCAN is typically 20 to 30% too narrow, by our tests."], "values": {"filled_shells": {"Sc 3d": {"electrons_per_atom": 1.2, "centre_eV": -2.43, "lower_mark_eV": -4.2, "upper_mark_eV": -0.9}, "Ac 6d": {"electrons_per_atom": 0.9, "centre_eV": -2.6, "lower_mark_eV": -4.4, "upper_mark_eV": -0.8}, "Ac 5f": {"electrons_per_atom": 0.4, "centre_eV": -1.88, "lower_mark_eV": -4.1, "upper_mark_eV": -0.5}, "Mo 4d": {"electrons_per_atom": 3.3, "centre_eV": -4.1, "lower_mark_eV": -4.5, "upper_mark_eV": -3.1}, "O 2p": {"electrons_per_atom": 4.8, "centre_eV": -1.91, "lower_mark_eV": -4.2, "upper_mark_eV": -0.5}}, "shares_within_0.3_eV_of_the_valence_band_top_percent": {"O 2p": 94, "Ac 5f": 1, "Ac 6d": 1, "Sc 3d": 1, "the rest": 3}, "shares_within_0.3_eV_of_the_conduction_band_bottom_percent": {"Mo 4d": 61, "O 2p": 26, "Ac 6d": 5, "Sc 3d": 3, "Ac 5f": 1, "the rest": 4}, "shares_of_the_highest_filled_state_percent": {"O 2p": 93, "Ac 5f": 2, "the rest": 5}, "shares_of_the_lowest_empty_state_percent": {"Mo 4d": 64, "O 2p": 19, "Ac 6d": 11, "Sc 3d": 1, "the rest": 4}}, "structure": {"cell": {"a": 5.329, "c": 5.283}, "sites": [["Sc", "1a", 0, 0, 0], ["Ac", "1d", "1/3", "2/3", 0.5], ["Mo", "1e", "2/3", "1/3", 0], ["O", "6l", 0.3565, 0.0549, 0.7924]], "relaxed_in": "r²SCAN", "starting_structure": "a calculated one from the Alexandria database"}, "ground_state": {"method": "r²SCAN", "program": "our DFT code", "energy_above_hull_meV_per_atom": 48, "magnetic_order": "none"}, "run_times": {"this_property": ["Our DFT code, r²SCAN single point with density of states (9 atoms, 180 k-points, 1,584-point k-mesh for the density of states): 23 s on 16 vCPUs (Intel Xeon)."]}}